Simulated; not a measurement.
{"formula": "HfIrAl", "space_group": "Pnma", "property": "Mössbauer parameters", "of": {"nucleus": "193Ir"}, "method": {"name": "r²SCAN", "program": "dft", "known_error": "These runs use's own PAW data, which differ from the ground state's."}, "notes": ["Spin–orbit coupling is left out, which can move the gradients at and beside Hf and Ir. In our tests it moved some heavy elements' by next to nothing, and Bi's in Bi₂Se₃ by over half.", "Where the asymmetry is near 1, the signs and Vzz's axis say little."], "values": {"sites": {"Ir": {"isomer_shift_mm_per_s": 1.84, "quadrupole_splitting_mm_per_s": 5.13, "Vzz_1e21_V_per_m2": 28.9, "asymmetry": 0.99}}}, "structure": {"cell": {"a": 6.33, "b": 4.271, "c": 7.554}, "sites": [["Hf", "4c", 0.026, 0.25, 0.1777], ["Ir", "4c", 0.249, 0.25, 0.8819], ["Al", "4c", 0.1422, 0.25, 0.5587]], "relaxed_in": "r²SCAN", "starting_structure": "a calculated one from the Open Quantum Materials Database"}, "ground_state": {"method": "r²SCAN", "program": "dft", "energy_above_hull_meV_per_atom": 0, "magnetic_order": "none"}, "notes_on_the_results": {"notes": ["The parameters are for atoms at rest. Velocities are for the γ ray of 73 keV. The splitting has the sign of eQVzz, for the ground level's tabulated quadrupole moment Q of +751 mb (Stone, IAEA, INDC(NDS)-0833, 2021).", "At Ir the asymmetry is so near 1 that the quadrupole splitting and Vzz have no sign.", "By Löwdin's projections in the DFT code, Ir's d orbitals hold 8.08 electrons, and dxy + dx²−y² − (dxz + dyz)/2 − dz² is 0.00, with z along the axis of Vzz. These counts move charge from anions to cations, so they compare only between sites with like neighbours, and to about 0.03 electron. A positive imbalance makes Vzz more positive, but uneven p orbitals, which aren't counted, often outweigh it.", "The isomer shift is against Ir metal, from the density at the nucleus by a straight line that is fitted to the measured shifts of 7 sites. So few sites make the known error itself unsure, and five of them are complex ions, which we calculated in salts of our own choice."]}, "run_times": {"this_property": ["r²SCAN single point with electric field gradients (12 atoms, 924 k-points): 2.8 min on 4 vCPUs (Intel Xeon).", "r²SCAN single point with electric field gradients on a coarser k-mesh as a check (12 atoms, 420 k-points): 79 s on 4 vCPUs (Intel Xeon).", "r²SCAN single point (12 atoms, 420 k-points): 55 s on 4 vCPUs (AMD EPYC).", "Together these used 20 vCPU-minutes."]}}